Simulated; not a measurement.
{"interface": "Rh(111) under a silica sheet that faces it with 4 hydroxyl groups", "series": ["Rh(111) under sheets of methylated silica", "Metals under a silica sheet that faces them with 4 hydroxyl groups"], "model": "One (111) layer of cristobalite, Si8O12 in a cell, with four methyl groups on its far side, stands for a low-k film. It takes the lattice of a slab of four metal layers, of which two are held. A real film is amorphous, porous and thicker, and a deposited metal can react with it.", "method": "Plane-wave PAW calculations in the DFT code, at 0 K and with no zero-point energy, in a cell 30 Å high with a dipole correction, and a smooth cutoff centred on 570 eV. The structures were relaxed in r²SCAN+rVV10, with 3×3 k-points and 0.25 eV of Gaussian smearing. The values are single points on those, at that lattice. The functionals have 4×4 or 5×5 k-points and 0.2 eV of Gaussian smearing, extrapolated to none, and a search for lower electronic states. The RPA is on PBEsol's orbitals, without spin, on 3×3 k-points with 0.1 eV of Fermi–Dirac smearing and a screening cutoff of 200 eV.", "search": "The learned potential PET-MAD and D3 relaxed 96 random starts of the sheet on the metal, and 48 of the free one. r²SCAN+rVV10 then relaxed 5 and 4 of the low forms in which the sheet stayed whole, and the lowest of each counts. No reaction of the groups was searched for.", "known_errors": "With 2×2 k-points, or a screening cutoff of 150 eV, the RPA's values moved by up to 0.014 J/m² (4%) in three cases on Ru, and by up to 0.026 (14%) in two on Cu. Finer runs than ours didn't finish. With a methylated sheet raised by 4.5 Å, on Ru and on Cu, it gave within 0.003 J/m² of zero. In five cases another random search moved r²SCAN+rVV10's value by under 1% in four, and by 0.04 J/m² (14%) in one. One sheet lacks the dispersion of a thicker film's deeper layers, so its works are probably low.", "lab_check": "This sort has had no lab check, as a brief search found no measured work of adhesion on a low-k film. The nearest value that we have, compared after ours were known, is 0.8 J/m² for solid Cu on SiO2 at 500 °C (Furuya 1995, doi:10.1063/1.360604, from its abstract). For Cu under the hydroxylated sheet the RPA is 82% below that, and r²SCAN+rVV10 63%, though that silica's surface groups are unknown to us.", "doubts": ["Some of these results are doubtful; see the notes after them."], "result": {"quantity": "the work of adhesion, in J/m²", "about": "It's against the bare metal and the free sheet, each relaxed on that lattice. In each method the sheet was also raised rigidly by 0.2 and 0.5 Å, and the work is the largest on a parabola through those three points, within that range, so a rise of 0 means there or closer.", "values": {"r²SCAN+rVV10": 0.366, "r²SCAN": 0.121, "rev-vdW-DF2": 0.253, "RPBE+D4": 0.47, "RPA": 0.194}, "rise_of_the_sheet_A": {"r²SCAN+rVV10": 0.0, "r²SCAN": 0.12, "rev-vdW-DF2": 0.07, "RPBE+D4": 0.0, "RPA": 0.11}}, "r²SCAN+rVV10": {"area_A2": 80.8, "shortest_distance_to_the_metal_A": {"H": 2.35, "O": 2.27, "Si": 3.69}, "work_function_eV": {"bare": 5.24, "covered, which includes the sheet's own dipole": 3.47}, "free_sheets_vacuum_level_on_its_far_side_less_its_near_sides_eV": -1.24, "bader_charge_of_the_sheet_e": -0.13}, "structure": {"about": "Relaxed in r²SCAN+rVV10, in Å.", "cell": [[9.375, 2.32, 0.0], [-6.697, 6.959, 0.0], [0.0, 0.0, 30.0]], "atoms": ["Rh 0.000 -0.000 7.500", "Rh 1.339 -0.773 9.687", "Rh 2.663 -1.556 11.871", "Rh 4.031 -2.317 14.004", "Rh -1.339 2.320 7.500", "Rh 0.000 1.546 9.687", "Rh 1.340 0.770 11.835", "Rh 2.684 0.005 14.000", "Rh -2.679 4.639 7.500", "Rh -1.339 3.866 9.687", "Rh 0.001 3.090 11.829", "Rh 1.345 2.323 14.002", "Rh -4.018 6.959 7.500", "Rh -2.679 6.186 9.687", "Rh -1.342 5.413 11.833", "Rh -0.000 4.633 13.993", "Rh 1.339 2.320 7.500", "Rh 2.679 1.546 9.687", "Rh 4.014 0.766 11.822", "Rh 5.352 -0.009 13.992", "Rh 0.000 4.639 7.500", "Rh 1.339 3.866 9.687", "Rh 2.681 3.093 11.829", "Rh 4.013 2.298 13.970", "Rh -1.339 6.959 7.500", "Rh 0.000 6.186 9.687", "Rh 1.336 5.416 11.819", "Rh 2.669 4.618 13.979", "Rh 4.018 2.320 7.500", "Rh 5.357 1.546 9.687", "Rh 6.692 0.790 11.850", "Rh 8.030 -0.008 13.947", "Rh 2.679 4.639 7.500", "Rh 4.018 3.866 9.687", "Rh 5.363 3.094 11.842", "Rh 6.718 2.325 14.059", "Rh 1.339 6.959 7.500", "Rh 2.679 6.186 9.687", "Rh 4.017 5.415 11.838", "Rh 5.362 4.648 13.973", "Rh 6.697 2.320 7.500", "Rh 8.036 1.546 9.687", "Rh 9.378 0.777 11.835", "Rh 10.707 -0.014 14.072", "Rh 5.357 4.639 7.500", "Rh 6.697 3.866 9.687", "Rh 8.037 3.094 11.843", "Rh 9.394 2.330 13.990", "Rh 4.018 6.959 7.500", "Rh 5.357 6.186 9.687", "Rh 6.696 5.414 11.831", "Rh 8.050 4.657 13.986", "Si 4.362 6.603 17.727", "Si 3.836 9.536 18.277", "O 4.587 8.099 18.297", "O 5.812 5.991 17.405", "O 3.593 5.749 18.866", "O 3.502 6.591 16.341", "H 2.526 6.625 16.446", "C 3.416 10.038 20.004", "H 4.327 10.097 20.605", "H 2.940 11.020 20.021", "H 2.741 9.320 20.474", "Si 1.009 9.930 17.572", "Si 0.530 12.911 18.204", "O 1.231 11.512 17.789", "O 2.495 9.333 17.355", "O 0.310 9.307 18.903", "O 0.030 9.570 16.312", "H -0.930 9.741 16.474", "C 0.271 12.989 20.031", "H 1.227 13.001 20.561", "H -0.277 13.893 20.307", "H -0.296 12.123 20.379", "Si 9.521 7.955 18.134", "Si 8.668 10.483 19.468", "O 9.328 8.999 19.368", "O 10.604 6.875 18.656", "O 8.166 7.189 17.725", "O 10.118 8.810 16.885", "H 9.669 8.723 16.006", "C 8.291 10.857 21.227", "H 7.817 11.835 21.321", "H 7.613 10.111 21.645", "H 9.204 10.858 21.826", "Si 6.175 11.438 18.071", "Si 5.296 13.897 19.504", "O 5.936 12.409 19.355", "O 7.338 10.414 18.528", "O 4.843 10.645 17.632", "O 6.777 12.357 16.866", "H 6.257 12.572 16.054", "C 5.026 14.267 21.283", "H 5.973 14.295 21.825", "H 4.536 15.235 21.400", "H 4.393 13.507 21.746"]}, "notes_on_the_results": {"doubts": ["In r²SCAN+rVV10 one of the cells is magnetic, with 18.4 μB in all.", "In r²SCAN one of the cells is magnetic, with 18.6 μB in all.", "In RPBE+D4 the DFT code warned of dispersion_reference_change.", "In RPA the DFT code warned of large_rpa_mesh_correction."]}, "run_times": ["r²SCAN+rVV10 relaxation of a bulk crystal, in the DFT code (4 atoms): 16 s on 8 vCPUs (AMD EPYC).", "r²SCAN+rVV10 relaxation, in the DFT code, 3 runs (44 to 52 atoms): 11 to 16 s each on one H200.", "relaxations with the learned potential PET-MAD and D3, and not DFT, 2 runs (44 to 96 atoms): 164 to 511 s each on 16 vCPUs (AMD EPYC, Intel Xeon).", "r²SCAN+rVV10 relaxation, in the DFT code, 7 runs (44 to 96 atoms): 29 to 310 s each on 16 vCPUs (AMD EPYC).", "r²SCAN+rVV10 single point, in the DFT code, 6 runs (44 to 96 atoms): 40 to 1,362 s each on 32 vCPUs (AMD EPYC).", "r²SCAN single point, in the DFT code, 5 runs (44 to 96 atoms): 42 to 1,196 s each on 32 vCPUs (AMD EPYC).", "rev-vdW-DF2 single point, in the DFT code, 5 runs (44 to 96 atoms): 44 to 253 s each on 32 vCPUs (AMD EPYC).", "RPBE+D4 single point, in the DFT code, 5 runs (44 to 96 atoms): 26 to 252 s each on 32 vCPUs (AMD EPYC).", "RPA@PBEsol single point, in the DFT code, 5 runs (44 to 96 atoms): 78 to 430 s each on one H200.", "RPA@PBEsol single point, in the DFT code, in which at least one calculation stopped for want of memory: 109 s on 4 vCPUs (AMD EPYC)."]}